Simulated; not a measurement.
{"formula": "ScVIr2Sb2", "space_group": "Pmn2_1", "property": "spin–orbit splittings at the band edges", "method": {"name": "r²SCAN with spin–orbit coupling", "program": "dft", "known_error": "In our tests on 11 semiconductors with no atom heavier than tellurium, r²SCAN's split-off energies were typically 5% under the measured ones (in Carrier and Wei, arXiv:cond-mat/0403409), while its gaps are usually too narrow, and its spin splittings have had only one test against measurement (Sakano et al., arXiv:1205.3005)."}, "notes": ["The bands, and so the gap, were made self-consistent with spin–orbit coupling, with no atom moved.", "Coordinates of k are in the reciprocal axes of the conventional cell."], "caution": "Some of these results are doubtful; see the notes after them.", "values": {"r²SCAN_gap_without_the_coupling_eV": 0.36, "r²SCAN_gap_with_the_coupling_eV": 0.31, "valence_top_at": "Γ", "conduction_bottom_at": "near k = (0.44, 0, 0)", "valence_spin_splitting_meV": 0, "valence_spin_splitting_coefficient_α_eV_Å": 0.1, "conduction_spin_splitting_meV": 7}, "structure": {"cell": {"a": 4.385, "b": 8.698, "c": 6.157}, "sites": [["Sc", "2a", 0, 0.1258, 0], ["V", "2a", 0, 0.6212, 0.0227], ["Ir", "2a", 0, 0.3887, 0.2795], ["Ir", "2a", 0, 0.8547, 0.2392], ["Sb", "2a", 0, 0.1217, 0.4952], ["Sb", "2a", 0, 0.6285, 0.531]], "relaxed_in": "r²SCAN", "starting_structure": "a calculated one from the Open Quantum Materials Database"}, "ground_state": {"method": "r²SCAN", "program": "dft", "energy_above_hull_meV_per_atom": 0, "magnetic_order": "none"}, "notes_on_the_results": {"notes": ["In so narrow a gap the coupling may have inverted the bands, which this calculation doesn't check.", "r²SCAN's gap with the coupling, 0.31 eV, is well under HSE06's with spin–orbit coupling, 0.84, which can make the spin splittings many times too large.", "Without the coupling, the valence edge at Γ has three levels within 407 meV. With it, the second pair of levels there lies 300 meV lower than the first, and the third 657 meV lower. The closest fit to one threefold level has a split-off energy of 425 meV. That doesn't count as a value, since levels so far apart may be unrelated, and fit by chance.", "Without the coupling, the conduction edge isn't a threefold level that lies clear of the other bands, so it gets no split-off energy.", "Spins at the valence edge: the band's two branches lie within 1 meV of each other. Near Γ they part by 2αk, with a linear coefficient α of 0.10 eV Å along [1 0 0] and next to nothing across it. The spins keep mostly to one axis, along [0 1 0]. Their component along it makes up 96% of their squared length, with each direction of k weighted by its splitting squared. Rashba's pattern makes up 31% of the spins' squared length, with the same weights.", "Spins at the conduction edge: the band's two branches lie 7.0 meV apart. The edge lies 0.090 Å⁻¹ from the zone-boundary point k = (0.5, 0, 0), where time reversal makes them meet, and 29 meV lower than the band there. That is more than the splitting, so the edge has been moved by something else, and no linear coefficient describes it.", "The remaining notes are on the crystal's structure and ground state.", "In r²SCAN, a gap as narrow as this crystal's is often half the real one, or less."]}, "run_times": {"this_property": ["r²SCAN+SOC single point with band energies (12 atoms, 72 k-points, with a search for the band edges over many further k-points): 57 s on 16 vCPUs (AMD EPYC)."]}}